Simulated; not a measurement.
{"formula": "HoAgSe2", "space_group": "P2_12_12_1", "property": "piezoelectric response", "method": {"name": "r²SCAN, from the Berry phases and stresses of strained cells, the Born charges and the vibrations at Γ, at 0 K", "program": "our DFT code", "known_error": "In our tests of r²SCAN on three crystals like wurtzite, d₃₃ was 2 to 20% from the measured one, and a soft crystal's coefficients, or those whose electrons' and atoms' parts largely cancel, can be much further off; none of those tests used our PAW files with 4f in the core."}, "notes": ["The coefficients are the independent ones of one domain, in Voigt's notation, with x along a and y in the plane of a and b. e is for a held strain, and d for a free crystal. Both change sign in the inverted crystal.", "The remaining notes are on the crystal's structure and ground state.", "A real form can lie above another if it is made at high pressure or temperature. DFT can also misrank two forms, as r²SCAN puts rutile above anatase, and hcp Co above bcc.", "Ho is calculated as trivalent, with its 4f electrons held in the core, so their moment and levels are left out. Its PAW file is pslibrary's, regenerated with an added f projector that was set by agreement with VASP.", "r²SCAN puts Cu's and Ag's filled d levels too high, so such a compound's gap is typically 0.6 to 1.1 eV too narrow, and can close."], "caution": "Some of these results are doubtful; see the notes after them.", "values": {"largest_longitudinal_e_C_per_m2": 0.05, "largest_longitudinal_d_pC_per_N": 1.1, "largest_shear_d_pC_per_N": 5.2, "size_of_hydrostatic_d_pC_per_N": 0.0, "largest_longitudinal_g_mV_m_per_N": 7.4, "largest_thickness_coupling_k2_percent": 0.0, "largest_shear_thickness_coupling_k2_percent": 0.2, "largest_clamped_film_e31f_C_per_m2": 0.12, "largest_harvesting_figure_GPa": 0.1, "e_C_per_m2": {"e14": -0.03, "e25": 0.04, "e36": 0.12}, "d_pC_per_N": {"d14": -1.1, "d25": 1.5, "d36": 5.2}, "elastic_constants_GPa": {"C11": 82.0, "C12": 39.1, "C13": 45.2, "C22": 83.7, "C23": 48.7, "C33": 101, "C44": 29.6, "C55": 28.9, "C66": 23.3}}, "structure": {"cell": {"a": 4.21, "b": 6.806, "c": 13.708}, "sites": [["Ag", "4a", 0.0084, 0.2068, 0.1254], ["Ho", "4a", 0.2267, 0.7071, 0.1279], ["Se", "4a", 0.2272, 0.5879, 0.774], ["Se", "4a", 0.2324, 0.9886, 0.9735]], "relaxed_in": "r²SCAN", "starting_structure": "a calculated one from the Materials Project"}, "ground_state": {"method": "r²SCAN", "program": "our DFT code", "energy_above_hull_meV_per_atom": 8, "magnetic_order_without_4f_moments": "none"}, "notes_on_the_results": {"notes": ["The longitudinal e is largest in size along (x, y, z) = (0.58, 0.58, 0.58), at +0.05 C/m². Of that, −0.18 comes from the electrons with the atoms held, and +0.23 from the atoms' shifts, to which the vibration at 126 cm⁻¹ (67% Se and 28% Ho, by kinetic energy) gives +0.21.", "A plate's most nearly longitudinal thickness vibration has a coupling k² of under 0.1%, however the plate is cut. A shear thickness vibration's k² is up to 0.2%, with the normal along (x, y, z) = (0.00, 0.74, 0.68). Its motion is along (x, y, z) = (1.00, 0.00, 0.00), with an e of 0.08 C/m² in size and a stiffness at zero field of 25.8 GPa. The static permittivity along that normal is 16.0.", "In a film that its substrate holds in the plane, the transverse coefficient e₃₁,f, which is the charge on its faces for a stretch in the plane, is up to 0.12 C/m² in size, with the film's normal along c. With that normal, e₃₁,f is −0.12 C/m² for a stretch along (x, y, z) = (0.71, −0.71, 0.00), against +0.12 for one across that. Of the −0.12, +0.12 comes from the electrons with the atoms held, and −0.24 from the atoms' shifts, to which the vibration at 126 cm⁻¹ (67% Se and 28% Ho, by kinetic energy) gives −0.53. The harvesting figure e₃₁,f²/ε is up to 0.10 GPa, with the normal along c, where the film's relative permittivity is 17.2.", "In size, the largest longitudinal d is 1.1 pC/N, along (x, y, z) = (0.58, 0.58, 0.58). The largest voltage coefficient g of a plate with electrodes on its faces, which is d over the free crystal's permittivity, both along its normal, is 7.4 mV m/N, along (x, y, z) = (0.58, 0.58, 0.57). The largest shear coefficient of any cut is 5.2 pC/N in size, with the field along c, and the shear in the plane normal to the field. The crystal isn't polar, so an equal pressure on all sides gives no polarisation.", "The electrons' and the atoms' parts largely cancel, so e and the figures that follow from it are rough.", "The remaining notes are on the crystal's structure and ground state.", "The crystal lies 8 meV per atom above another structure of this formula, one built by analogy with a form of HoAgTe₂, in space group P-42_1m."]}, "run_times": {"this_property": ["Our DFT code, r²SCAN DFPT Γ-point phonons, permittivity and Born charges with their ground state (16 atoms, 48 k-points, 960-point k-mesh for the field's response in a reduced basis): 36 min on 16 vCPUs (Intel Xeon).", "Our DFT code, r²SCAN single point with Berry-phase polarisation (16 atoms, 120 k-points): 2.0 min on 4 vCPUs (Intel Xeon).", "Our DFT code, r²SCAN single point with Berry-phase polarisation, 6 runs (16 atoms, 120 k-points): 17 to 21 s each on 16 vCPUs (AMD EPYC), summing to 1.9 min.", "Together these used 10 vCPU-hours."]}}